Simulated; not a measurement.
{"fragment": "Cl", "formula": "Cl", "covered_by": "Cl*, 7 in the cell, or 7.0 a nm²", "face": "Rh(111)", "about": "Part of a network of reactions for the thermal atomic layer deposition of Rh on itself. The slab was cut from the crystal at rev-vdW-DF2's lattice (a = 3.811 Å), and is 6.6 Å thick, with its lowest 50% of atoms held. In rev-vdW-DF2's tests of this slab with Cl, CO and an adatom, a finer k-mesh than the energies' moved an energy of adsorption by up to 0.01 eV (0.6%), a wider cell (where the site was the same) by 0.04 eV (2.1%), and more held layers by 0.06 eV (3.0%), where the percentages are of those energies' mean size. The clean slab has no moment in rev-vdW-DF2, but r²SCAN+rVV10 has a magnetic state that is 3 meV an atom lower, which isn't used.", "method": "Plane-wave PAW DFT in our DFT code. rev-vdW-DF2 made the structures and vibrations, from starts that learned potentials proposed, and r²SCAN+rVV10, optB88-vdW and RPBE are single points on those structures. optB88-vdW is close kin to rev-vdW-DF2, so their agreement shows little. RPBE has no dispersion, so it binds large fragments too weakly, to the slab and to each other. A star marks what is adsorbed. Energies are electronic, with no zero-point energy unless they say so. PET-MAD ran with D3 dispersion. The slab is Rh64, with its lowest 32 atoms held, in a cell of 1.01 nm² by 22.5 Å, with a dipole correction. Its k-mesh is 2×2 shifted for structures and 3×3 shifted for energies, which are extrapolated from a Gaussian smearing of 0.2 eV. Each energy had a search for lower electronic states. rev-vdW-DF2's also tested for a magnet, and the other methods have spin only where it found one. In a bond or a structure the slab's atoms are marked (s) and the layer's (l), and z is from the slab's highest atom under the layer alone. Atoms count as bonded within 1.22 times the sum of their covalent radii plus 0.1 Å, and hollows of different stacking aren't told apart. Wavenumbers are with the slab held still, so by the reduced mass the stretch of a bond to one of its atoms is too low, by up to about half where that atom is much the lighter. The layer is held still too, so the stretch of a heavy atom's bond to one of its light atoms can be several times too low. The layer's copies are spectators, and whatever the equation names is added to them. Every structure has that same count, which stay whole on the slab but are arranged anew, and its energy is taken against the layer alone, as its own search arranged it, which needn't be the lowest way. What is added can squeeze the spectators into the rest of a small cell, which can cost more than on a wide face at this coverage. Only a metal atom that is added, bare or in a complex, may bond to spectators, and not if one of its ligands is their like. Any other bond to one counts as another species, and so as another step. Whether such a layer would form, or last at a process's temperature, isn't tested here.", "the_layer_alone_in_rev-vdW-DF2": {"copies_by_their_bonds": {"Cl to 2 Rh": 5, "Cl to 3 Rh": 2}}, "known_errors": ["Against 9 binding energies of H, O and small molecules on Ru, Rh and Ir, derived from measurements, the mean absolute error was 0.33 eV (29% of the mean size) in rev-vdW-DF2, 0.49 (43%) in r²SCAN+rVV10, 0.33 (29%) in optB88-vdW and 0.29 (25%) in RPBE. In rev-vdW-DF2, all of them were too strong. RPBE's error is mostly that of NH₃ and two alkanes, which it binds too weakly or not at all. In rev-vdW-DF2, 7 differences between them of over 0.2 eV (0.61 on average) were 25% off, and 100% had the right sign. So rev-vdW-DF2 missed our pass mark (0.2 eV and 25%, with differences under 50% off and 85% right in sign). Trends between faces are barely tested. No measured case had a halogen, a precursor or a large ligand, or was on Mo or a compound.", "That check is of clean faces. Among spectators only two values were checked, water's binding among O on Ru and CO's barrier to burning among O on Rh (with 0.44 of a layer, against the measured 0.5), and the mean absolute error was 0.18 eV (20% of the mean size) in rev-vdW-DF2, 0.33 (37%) in r²SCAN+rVV10, 0.18 (21%) in optB88-vdW and 0.27 (30%) in RPBE. These are too few for a pass.", "A lower arrangement may exist. A fragment that is no step's reactant has seldom had such a start.", "Of 161 random states and tops on covered faces, a search twice as long from another seed found one lower by over 0.1 eV for 29 (18%), by 1.12 eV at most, and only a higher one for 25. It found one for 1 of the 2 that had none.", "In 14 random cases with no spin in the narrower cells, VASP's r²SCAN+rVV10 gave the saddles' heights over their two ends within 0.008 eV of this program's on average (1.0% of their mean size), and 0.04 eV at worst."], "search": "The learned potential PET-MAD relaxed 56 starts, and then 32 changes to the lowest. Another learned potential relaxed the lowest again. DFT relaxed 5 of the proposed structures.", "reaction": "Cl(g) → Cl*", "its_energy_eV": {"covered": {"rev-vdW-DF2": -2.58, "r²SCAN+rVV10": -2.62, "optB88-vdW": -2.53, "RPBE": -1.82, "range": "0.80 eV, 34% of their mean size (0.09 eV without RPBE)", "signs": "agree"}, "clean": {"rev-vdW-DF2": -3.6, "r²SCAN+rVV10": -3.81, "optB88-vdW": -3.52, "RPBE": -2.95}}, "rise_from_the_clean_face_eV": {"rev-vdW-DF2": 1.02, "r²SCAN+rVV10": 1.19, "optB88-vdW": 0.99, "RPBE": 1.14, "range": "0.20 eV, 18% of their mean size (0.20 eV without RPBE)", "signs": "agree"}, "in_rev-vdW-DF2": {"bonded": "Cl to 2 Rh", "bonded_on_the_clean_face": "Cl to 3 Rh", "bonds_to_the_slab_Å": {"Cl1–Rh(s)": [2.38, 2.4]}, "bader_charge_e": -0.35, "work_function_eV": {"the_layer_alone": 5.65, "with_it": 5.85}, "wavenumbers_cm-1": "104 152 249", "to_the_nearest_spectators_Å": ["Cl1–Cl(l) 3.53", "Cl1–Cl(l) 3.53", "Cl1–Cl(l) 3.60"], "structure_Å": "Cl1 0.00 0.00 1.97; Rh(s) -1.33 0.05 -0.02; Rh(s) 1.30 0.05 -0.02; Cl(l) -3.35 -1.13 1.97; Cl(l) 0.70 -3.46 1.97; Cl(l) -0.65 3.54 1.97"}, "run_times": ["a search for a fragment's layers with the learned potential PET-MAD (80 atoms): 1,320 s on 16 vCPUs (AMD EPYC).", "anneals by molecular dynamics, and relaxations with a learned potential, and not DFT, 2 runs (71 to 72 atoms): 82 to 105 s each on one shared H100.", "relaxations with a learned potential, and not DFT, 3 runs (71 to 72 atoms): 1 to 2 s each on one shared H100.", "rev-vdW-DF2 relaxation of a slab in our DFT code, 13 runs (71 to 72 atoms): 32 to 61 s each on 16 vCPUs (AMD EPYC).", "rev-vdW-DF2 single point on a slab in our DFT code, with a search for lower electronic states, 4 runs (71 to 72 atoms): 17 to 310 s each on 16 vCPUs (AMD EPYC).", "a search for a fragment's poses with the learned potential PET-MAD (65 atoms): 40 s on 16 vCPUs (AMD EPYC).", "a search for a fragment's poses among spectators with the learned potential PET-MAD (72 atoms): 151 s on 16 vCPUs (AMD EPYC).", "r²SCAN+rVV10 single point on a slab in our DFT code, with a search for lower electronic states, 2 runs (71 to 72 atoms): 97 to 145 s each on 16 vCPUs (AMD EPYC).", "optB88-vdW single point on a slab in our DFT code, with a search for lower electronic states, 2 runs (71 to 72 atoms): 40 to 63 s each on 16 vCPUs (AMD EPYC).", "RPBE single point on a slab in our DFT code, with a search for lower electronic states, 2 runs (71 to 72 atoms): 29 to 42 s each on 16 vCPUs (AMD EPYC).", "rev-vdW-DF2 force constants of an adsorbate by finite differences in our DFT code (72 atoms): 84 s on 16 vCPUs (AMD EPYC)."]}